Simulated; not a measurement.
{"property": "energy of a planar fault", "host": "Hf", "host_structure": "hcp", "fault": "I2 stacking fault on (0 0 0 1)", "condition": "−2% of biaxial strain", "series": ["The I2 stacking fault on (0 0 0 1) in hcp Hf, by biaxial strain"], "definition": "The energy is the excess over the perfect crystal, for each unit of the fault's area. The strain lies in the fault's plane, and the crystal is free along the normal.", "method": "r²SCAN, with plane waves and PAW, in a periodic cell of 10 atoms with no vacuum, and one fault in its 26 Å. The stacking defines the structure, so none was searched for. The atoms and the cell relaxed along the normal, keeping the threefold symmetry. The plane waves faded out smoothly about a cutoff of 330 eV, with Gaussian smearing of 0.2 eV, and energies are taken to zero width. It was relaxed on 19×19×3 (generalised) k-points, and its energy is on 35×35×5 (generalised). The DFT code's search for lower electronic states ran on each final structure, and included magnetic ones. PBEsol, RPBE and LDA repeated it as single points on r²SCAN's structures, at 300, 300 and 300 eV. The structures were scaled by 0.989 for PBEsol, 1.012 for RPBE and 0.977 for LDA, which brings the pure host to that functional's own volume. There is no spin–orbit coupling, and no vibration or temperature. Neighbours are listed out to 3.81 Å, or to 1.22 times the nearest one's distance if that is more.", "known_errors": "Against measured intrinsic faults in eight fcc metals, three of them from compilations, the median error was 7% (11 mJ/m²) in r²SCAN, 9% in PBEsol and 21% in RPBE. Other stackings weren't checked, nor any hcp metal but Co. Cells half as long again moved 14 faults' energies by 1.2 mJ/m² (0.5%) on average, and at most by 9 (2.5%). A metal's expansion is an estimate, corrected by the finer mesh's stress and a guessed stiffness, and can differ by 0.05 Å from its relaxed structure's. The effect of strain or of carriers hasn't been checked against measurements.", "fault_energy_mJ_per_m2": {"r2SCAN": 330, "PBEsol": 311, "RPBE": 277, "LDA": 318}, "agreement": "The methods agree on the sign. They span 53, or 17% of their mean size.", "at_the_fault_r2SCAN": {"energy_for_each_cell_of_the_plane_meV": 175.4, "area_of_that_cell_ang2": 8.51, "on_the_coarser_mesh_mJ_per_m2": 330, "expansion_along_the_normal_ang": 0.09, "layers_by_cubic_or_hexagonal_stacking": "hhhhcchhhh", "nearest_inequivalent_atoms": [{"element": "Hf", "height_ang": -3.87, "stacking": "hexagonal", "neighbours_ang": "6 Hf at 3.135, 3 Hf at 3.143, 3 Hf at 3.149"}, {"element": "Hf", "height_ang": -1.29, "stacking": "cubic", "neighbours_ang": "6 Hf at 3.135, 3 Hf at 3.149, 3 Hf at 3.157"}]}, "perfect_crystal_r2SCAN": {"space_group": "P6_3/mmc (194)", "unstrained_cell_to_which_the_indices_refer": {"a_ang": 3.198, "b_ang": 3.198, "c_ang": 5.047, "alpha": 90.0, "beta": 90.0, "gamma": 120.0}, "bulk_modulus_at_fixed_shape_and_sites_GPa": 110, "stress_xx_yy_zz_GPa_tension_positive": [-4.7, -4.7, 0.0], "atoms": [{"element": "Hf", "neighbours_ang": "12 Hf at 3.133"}]}, "structure_r2SCAN": {"space_group": "R-3m (166)", "cell_ang": [[3.135, 0.0, 0.0], [1.567, 2.715, 0.0], [-1.567, -0.905, 25.659]], "atoms_ang": ["Hf 0.000 0.000 -0.046", "Hf 3.135 1.810 2.513", "Hf 0.000 0.000 5.065", "Hf 3.135 1.810 7.635", "Hf 0.000 0.000 10.212", "Hf 1.567 0.905 12.799", "Hf 3.135 1.810 15.376", "Hf 1.567 0.905 17.946", "Hf 3.135 1.810 20.498", "Hf 1.567 0.905 23.058"]}, "run_times": ["r²SCAN relaxation of the perfect crystal, in the DFT code (2 atoms): 20 s on 8 vCPUs (AMD EPYC).", "r²SCAN relaxation of a fault, with single points of it and of the perfect crystal, in the DFT code (10 atoms): 444 s on 16 vCPUs (AMD EPYC 9755).", "PBEsol search for the perfect crystal's volume, in the DFT code (2 atoms): 12 s on 8 vCPUs (Intel Xeon).", "PBEsol single points on r²SCAN's structures, in the DFT code (10 atoms): 120 s on 16 vCPUs (Intel Xeon 6975P-C).", "RPBE search for the perfect crystal's volume, in the DFT code (2 atoms): 15 s on 8 vCPUs (Intel Xeon).", "RPBE single points on r²SCAN's structures, in the DFT code (10 atoms): 147 s on 16 vCPUs (AMD EPYC 9755).", "LDA search for the perfect crystal's volume, in the DFT code (2 atoms): 11 s on 8 vCPUs (Intel Xeon).", "LDA single points on r²SCAN's structures, in the DFT code (10 atoms): 50 s on 16 vCPUs (AMD EPYC 9R45)."]}